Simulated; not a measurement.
{"formula": "Rb3Ca2Cl7", "space_group": "I4/mmm", "property": "refractive index and optical absorption", "method": {"name": "r²SCAN+rVV10 by independent particles, moved to HSE06's gap, without excitons, local fields, phonons or spin–orbit coupling", "program": "dft", "known_error": "In our tests on 54 crystals with direct gaps over 1.2 eV, it missed the refractive index measured below the gap by 3% on average, while Abbe numbers were about a quarter too high, and absorption near the edge was often only half the measured."}, "notes": ["The onsets rest on HSE06's gap, which is too narrow in such halides, and leave out excitons, which lower a real edge and so take back part of that error. In our tests on five, that gap lay from 1.5 eV under the measured edge of absorption to 0.3 above it.", "The remaining notes are on the crystal's structure and ground state.", "The gap of a halide in r²SCAN+rVV10 is typically 25 to 35% too narrow, by our tests."], "values": {"refractive_index_at_long_wavelengths": 1.6, "electronic_permittivity": 2.56, "refractive_index_at_589_nm": 1.62, "birefringence_at_long_wavelengths": 0.004, "birefringence_at_589_nm": 0.004, "abbe_number": 47, "onset_of_direct_absorption_at_1_per_μm_eV": 6.53, "onset_above_band_gap_eV": 0.21, "onset_of_direct_absorption_at_10_per_μm_eV": 7.31, "direct_absorption_at_589_nm_per_μm": 0, "efficiency_of_an_ideal_solar_cell_0.5_μm_thick_by_direct_absorption_percent": 0.0}, "structure": {"cell": {"a": 5.309, "c": 26.852}, "sites": [["Rb", "2a", 0, 0, 0], ["Rb", "4e", 0, 0, 0.1816], ["Ca", "4e", 0, 0, 0.3995], ["Cl", "2b", 0, 0, 0.5], ["Cl", "4e", 0, 0, 0.3003], ["Cl", "8g", 0, 0.5, 0.0963]], "relaxed_in": "r²SCAN+rVV10", "starting_structure": "a calculated one from the Materials Project"}, "ground_state": {"method": "r²SCAN+rVV10", "program": "dft", "energy_above_hull_meV_per_atom": 21, "magnetic_order": "none"}, "notes_on_the_results": {"notes": ["Every transition is moved up by 0.73 eV, which makes the least direct gap 6.50 eV, as in HSE06. The band gap in HSE06 is 6.33 eV, and without phonons nothing is absorbed between the two.", "The transition across r²SCAN+rVV10's least direct gap, at Γ, is allowed: its Kane energy 2|p|²/m is 3.38 eV, as a mean over polarisations (5.1 across c and 0.00 along c). That is summed over the 2 transitions within about 0.03 eV of the lowest. Another strong transition lies only 0.05 eV higher, and isn't counted.", "The polarisations' onsets lie close together: their spread, from where one reaches 1 per μm to where all do, is 0.04 eV.", "Up to 14 eV, the mean ε₂, smoothed by 0.1 eV, has peaks of 3.3 at 8.2 eV, 3.4 at 9.5 eV and 3.4 at 10.5 eV."]}, "run_times": {"this_property": ["HSE06 single point with band energies (12 atoms, 25 k-points, bands at 4 k-points): 15 s on 16 vCPUs (Intel Xeon).", "r²SCAN+rVV10 single point with independent-particle optics (12 atoms, 64 k-points, 130 bands, k·p interpolation between the k-points): 80 s on 4 vCPUs (Intel Xeon).", "r²SCAN+rVV10 single point with independent-particle optics (12 atoms, 64 k-points, 1 k-point for the optics, 51 empty bands): 65 s on 4 vCPUs (Intel Xeon).", "Together these used 14 vCPU-minutes."]}}